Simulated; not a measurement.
{"stack_from_the_bottom_up": "Ni2Al3(11-20) | about 7.5 O atoms per nm² | Ni2Al3(11-20)", "subject": "The electrical resistance and the adhesion of a join that holds foreign atoms, such as an etch, a precursor or the air leaves, as at the floor of a via in a chip's wiring.", "series": ["Conductors on both sides of about 7.5 O atoms per nm² (what changes is the conductor)", "O between two crystals of Ni2Al3(11-20) (what changes is its amount)", "About 7.5 foreign atoms per nm² between two crystals of Ni2Al3(11-20) (what changes is their element)"], "method": {"structure": "Plane-wave PAW r²SCAN in our DFT code, at 0 K, with a smooth cutoff centred on 540 eV and no spin–orbit coupling. The slab has 105 atoms and 68 Å², with vacuum beyond it and a dipole correction. Its crystals share one plane lattice, at which each bulk was relaxed along the normal. Each lead's outer planes keep that bulk's spacing, and the upper ones move as one block. The rest was relaxed with 12 k-points in the plane and 0.2 eV of Gaussian smearing, without spin.", "search": "The learned potentials PET-MAD-XS and PET-MAD proposed forms, in 2,295 relaxations and short anneals. Those varied each crystal's translation and twin, the foreign atoms' places, those of a compound's unlike atoms, and the number of each lead's atoms at its face (by whole formula units), which come from or go to its bulk. The first, independent searches ended 0.00, 0.10, 0.23 and 0.45 J/m² over PET-MAD's lowest, and others went on from their forms, so a lower one may well exist. r²SCAN relaxed 12 forms, and the lowest that kept both leads' crystals whole is given. The faces, their orientation and the repeat were chosen, and the foreign atoms were kept at the join and from forming a gas's molecules, so their loss wasn't tried.", "resistance": "Landauer transmission at zero bias between two semi-infinite perfect crystals, from plane-wave PAW DFT in our DFT code, in r²SCAN, PBEsol and LAK (the meta-GGA of Lebeda, Aschebrock and Kümmel), all on one structure. The junction's potential comes from a slab of 205 atoms, with about 15 Å or more of each crystal, k-points that span 38 Å or more, a Gaussian smearing of 0.1 eV and no search for lower electronic states. Each crystal's potential comes from a bulk run of its own. The plane waves fade out smoothly around 540 eV in r²SCAN, 510 eV in PBEsol and 570 eV in LAK. The conductance per area, G, is averaged over the electrons' energies at 300 K, with the atoms at rest, and is summed over 74 inequivalent k-points in r²SCAN, on a fixed mesh of 12×12. With G₁ and G₂ the perfect crystals' ballistic conductances, the specific resistance is 1/G − (1/G₁ + 1/G₂)/2, a formula that takes the arriving electrons' directions to be randomised. 1 fΩ m² is 10⁻¹⁵ Ω m².", "adhesion": "The work of separation is the least that was found for a cut at the join, with the foreign atoms free to take any place on either face, so a fast crack may need more. The leads' atoms only relax after each such move, though that can rebuild a face. None comes from or goes to the bulk on parting, so the faces keep any vacancies of the join. The potentials relaxed 699 partings, and r²SCAN their best 6. Those came from two independent searches, whose works differed by 0.07 J/m² (2.3%). They tried other places for the foreign atoms only in cuts that ran among them or within about a plane of the nearest, though then from any depth, and only relaxed the other cuts. Each half keeps the stack's plane lattice, and was shaken and relaxed by r²SCAN, with no other search for reconstructions. The energies are single points with 26 k-points and 0.15 eV of smearing, extrapolated to none, each with a search for lower electronic states, which tries other magnetic orders in r²SCAN only. PBEsol and RPBE use r²SCAN's structures, scaled evenly to their own mean volume of the two leads."}, "checks_and_errors": {"resistance": "This method missed its lab check. On sharp joins of 27 pairs of elemental metals, the main method differed from the resistances measured in cold, mostly sputtered multilayers by a factor of 1.8 on average, with 16 too high, and several off by over threefold. A magnet counted by a quarter of the sum of its two spins' resistances. Without the 4 pairs that mix most in those samples the mean factor was 1.6. Where two pairs' measurements differ by over 75%, it ordered them rightly 83% of the time. Through a layer of h-BN it was many orders of magnitude under the one measurement, whose transferred sheet may not have been in clean contact. We found no usable measurement for a conducting liner, a residue or a compound's join. As a second code, SIESTA with TBtrans repeated 88 of our smaller junctions in PBEsol, on the same structures and by the same formula. Of those, 53 had a liner or residue, and 81 were drawn at random. It gave no result on 2 more. It hadn't finished 2 more. Our DFT code's whole resistance differed from SIESTA's by a median 1.9%, and by at most 17%.", "adhesion": "Works of adhesion missed our lab check, on 12 similar pairs, nearly all with Cu. Clean cells at 0 K differed from the measurements, most of which were made hot, by 99% of their size on average (10 too high).", "our_tests_of_these_stacks": "In 12 stacks, longer leads with refined k-points moved the resistance by under 4%, but by 9% through graphene. In eight, denser k-points moved the work by under 1%. The structure is far less sure. Nearly tied forms have differed twofold in resistance. In ten such joins a repeat of 1.6 to 2 times the area, with nearly the same amount, changed the resistance by a median 11% and by up to 33%. It changed the work by a median 11% and by up to 43%, except that the weakest join's doubled. Those changes include any misses of the searches. In 12 drawn at random, a search of twice the effort from another seed ended over 0.01 J/m² lower twice and higher twice, by up to 0.09 J/m² (about 4% of a typical work). ", "limits": "A join with foreign atoms is in the lowest form that was found with the conductors' faces free to rearrange, and not as a process would leave it. Leads of one conductor are aligned or twinned, so their clean join has no ordinary grain boundary and little or no resistance, whereas two conductors' has its own. The repeat is too small for wide islands. Semilocal functionals can make an oxide or a halide conduct too well."}, "layers_in_r²SCAN": {"lower Ni2Al3": {"crystal": "D513", "surface_cells": 2, "principal_strains_in_the_plane_percent": [0.0, 0.0], "strain_along_the_normal_percent": 0.0}, "O": {"atoms": {"O": 5}, "atoms_per_nm2": 7.4, "range_of_their_heights_A": 0.51}, "upper Ni2Al3": {"crystal": "D513", "surface_cells": 2, "principal_strains_in_the_plane_percent": [0.0, 0.0], "strain_along_the_normal_percent": 0.0, "least_angle_between_its_closest_rows_and_those_of_the_crystal_below_deg": 0}, "the_conductor's_atoms_at_the_join_beyond_two_perfect_faces": 0}, "resistance": {"by_method": {"r²SCAN": {"specific_resistance_fOhm_m2": 2.95, "conductance_per_fOhm_m2": 0.2118, "perfect_crystal's_ballistic_conductance_per_fOhm_m2": 0.565, "percent_of_channels_reflected": 62.5, "change_in_the_resistance_on_every_other_k_point_percent": 2.3}, "PBEsol": {"specific_resistance_fOhm_m2": 2.75, "conductance_per_fOhm_m2": 0.2255, "perfect_crystal's_ballistic_conductance_per_fOhm_m2": 0.592, "percent_of_channels_reflected": 61.9, "change_in_the_resistance_on_every_other_k_point_percent": 4.1}, "LAK": {"specific_resistance_fOhm_m2": 3.08, "conductance_per_fOhm_m2": 0.204, "perfect_crystal's_ballistic_conductance_per_fOhm_m2": 0.55, "percent_of_channels_reflected": 62.9, "change_in_the_resistance_on_every_other_k_point_percent": 0.7}}, "range_across_methods_as_percent_of_their_mean": 11.5, "what_it_adds_to_a_via_of_10_by_10_nm_in_r²SCAN_ohm": 29.5}, "adhesion": {"the weakest cut": {"work_of_separation_J_m2": {"r²SCAN": 2.88, "PBEsol": 2.88, "RPBE": 2.22}, "O_atoms_on_each_half": {"lower": 5, "upper": 0}, "outer_layers_of_each_relaxed_half_ending_at_its_face": {"lower": "6 Al + 6 Ni / 6 Al + 3 Ni / 5 O + 3 Al", "upper": "6 Al + 4 Ni / 6 Al + 6 Ni / 3 Al + 1 Ni"}, "work_functions_of_the_parted_faces_in_r²SCAN_eV": {"lower half": 3.61, "upper half": 4.47}}}, "other_low_forms": [{"r²SCAN_energy_over_the_given_form_J_m2": 0.057, "r²SCAN_specific_resistance_fOhm_m2": 2.58}, {"r²SCAN_energy_over_the_given_form_J_m2": 0.077, "r²SCAN_specific_resistance_fOhm_m2": 2.53}], "with_copper_for_comparison": {"Cu(111) | about 7.5 O atoms per nm² | Cu(111)": {"specific_resistance_fOhm_m2": {"r²SCAN": 1.27, "PBEsol": 1.19, "LAK": 1.32}, "work_of_separation_J_m2": {"r²SCAN": 1.55, "PBEsol": 1.49, "RPBE": 0.67}}}, "bonds_and_charges_in_r²SCAN": {"O": {"its_atoms": {"O": {"atoms": 5, "mean_bader_charge_e": -1.79}}, "their_neighbours": {"O-O": {"shortest_A": 2.64}, "O-Al": {"shortest_A": 1.77, "within_2.24_A": {"for_each_atom": 3.0, "mean_A": 1.8}}, "O-Ni": {"shortest_A": 3.04}}, "the_leads'_atoms_that_it_touches_beyond_that_range": {"Al": {"atoms": 9, "mean_bader_charge_e": 2.16}}}, "the leads' deeper relaxed planes": {"lower Ni2Al3": {"Ni": {"atoms": 10, "mean_bader_charge_e": -2.44}, "Al": {"atoms": 12, "mean_bader_charge_e": 1.83}}, "upper Ni2Al3": {"Ni": {"atoms": 10, "mean_bader_charge_e": -2.46}, "Al": {"atoms": 12, "mean_bader_charge_e": 1.81}}}, "net_bader_charge_e_per_nm2": {"O": -13.2}}, "notes": ["From the bottom up, the repeat's layers of atoms around the O are 6 Al + 6 Ni / 6 Al + 3 Ni / 5 O / 6 Al + 1 Ni / 6 Al + 6 Ni, with 2.1, 1.2, 0.9 and 2.1 Å between their mean heights. The plane there that the fewest bonds between the leads' atoms cross has 45% as many as in the lower crystal, counting a bond as fading from 2.5 to 2.79 Å."], "structure": {"about": "The relaxed slab. Its first 20 atoms and its next 20 are perfect crystal, which the lower and the upper lead continue.", "cell_A": [[8.4748, 0.0, 0.0], [2.8852, 7.9685, 0.0], [0.0, 0.0, 34.0]], "atoms_A": [["Ni", 2.302, 0.746, 8.503], ["Ni", 7.982, 4.73, 8.503], ["Ni", 9.058, 7.223, 8.503], ["Ni", 3.378, 3.239, 8.503], ["Al", 6.59, 6.714, 8.503], ["Al", 9.385, 2.729, 8.503], ["Al", 4.769, 1.255, 8.503], ["Al", 1.975, 5.239, 8.503], ["Al", 0.0, 0.0, 8.503], ["Al", 5.68, 3.984, 8.503], ["Ni", 10.822, 6.722, 6.5], ["Ni", 5.142, 2.738, 6.5], ["Ni", 6.218, 5.231, 6.5], ["Ni", 0.538, 1.246, 6.5], ["Al", 3.75, 4.721, 6.5], ["Al", 6.545, 0.737, 6.5], ["Al", 4.815, 7.231, 6.5], ["Al", 7.609, 3.247, 6.5], ["Al", 8.52, 5.976, 6.5], ["Al", 2.84, 1.992, 6.5], ["Al", 3.684, 4.693, 22.803], ["Al", 6.478, 0.709, 22.803], ["Al", 8.453, 5.948, 22.803], ["Al", 2.773, 1.964, 22.803], ["Al", 7.389, 3.438, 22.803], ["Al", 4.594, 7.422, 22.803], ["Ni", 9.857, 3.947, 22.803], ["Ni", 7.062, 7.932, 22.803], ["Ni", 5.986, 5.439, 22.803], ["Ni", 8.78, 1.455, 22.803], ["Al", 6.524, 6.685, 24.806], ["Al", 9.318, 2.701, 24.806], ["Al", 11.293, 7.94, 24.806], ["Al", 5.613, 3.956, 24.806], ["Al", 10.229, 5.43, 24.806], ["Al", 4.549, 1.446, 24.806], ["Ni", 4.222, 5.94, 24.806], ["Ni", 7.017, 1.955, 24.806], ["Ni", 8.826, 7.431, 24.806], ["Ni", 3.146, 3.447, 24.806], ["Ni", 7.148, 1.986, 12.689], ["Ni", 7.065, 7.941, 14.499], ["Ni", 6.142, 5.386, 14.521], ["Ni", 5.101, 2.684, 18.681], ["Al", 4.766, 7.307, 14.438], ["Al", 2.916, 1.975, 14.476], ["Al", 2.573, 6.585, 16.682], ["Al", 6.486, 6.702, 16.62], ["Al", 7.599, 3.341, 14.743], ["Al", 0.599, 1.295, 16.59], ["Ni", 8.001, 4.676, 12.554], ["Ni", 2.326, 0.702, 12.549], ["Ni", 3.358, 3.312, 12.563], ["Ni", 9.022, 7.28, 12.555], ["Al", 0.98, 2.725, 12.436], ["Al", 6.658, 6.69, 12.424], ["Al", 1.906, 5.248, 12.401], ["Al", 4.762, 1.286, 12.483], ["Al", 5.724, 3.959, 12.562], ["Al", -0.007, -0.001, 12.536], ["Ni", 5.169, 2.731, 10.547], ["Ni", 10.851, 6.712, 10.525], ["Ni", 0.517, 1.261, 10.531], ["Ni", 6.179, 5.234, 10.539], ["Al", 6.544, 0.713, 10.479], ["Al", 3.745, 4.681, 10.436], ["Al", 7.61, 3.273, 10.475], ["Al", 4.824, 7.27, 10.445], ["Al", 2.858, 1.977, 10.506], ["Al", 8.509, 5.987, 10.499], ["Al", 8.592, 5.96, 14.611], ["Al", 3.876, 4.628, 14.491], ["Al", 4.664, 1.243, 16.642], ["Al", 5.658, 4.103, 16.652], ["Al", 1.629, 3.915, 16.639], ["Al", 6.642, 0.622, 14.73], ["Ni", 5.234, 2.628, 14.652], ["Ni", 10.782, 6.652, 18.987], ["Ni", 4.267, 5.962, 12.504], ["Ni", 6.893, 2.073, 16.745], ["Al", 6.498, 0.615, 18.643], ["Al", 3.688, 4.69, 18.747], ["Al", 2.685, 1.996, 18.848], ["Al", 8.424, 5.945, 18.844], ["Al", 4.611, 7.431, 18.879], ["Al", 7.5, 3.45, 18.724], ["Ni", 4.112, 0.001, 18.653], ["Ni", 9.874, 4.034, 18.915], ["Ni", 8.759, 1.401, 18.852], ["Ni", 5.989, 5.436, 18.649], ["Al", 9.284, 2.725, 20.821], ["Al", 6.523, 6.689, 20.781], ["Al", 5.644, 3.996, 20.801], ["Al", 8.406, 0.028, 20.904], ["Al", 4.548, 1.412, 20.816], ["Al", 10.217, 5.386, 20.926], ["Ni", 6.96, 1.964, 20.712], ["Ni", 4.199, 5.947, 20.786], ["Ni", 3.201, 3.428, 20.776], ["Ni", 8.851, 7.429, 20.746], ["O", 3.851, 7.637, 15.947], ["O", 9.761, 6.974, 15.536], ["O", 8.861, 4.415, 15.486], ["O", 1.899, 2.296, 15.902], ["O", 2.957, 4.957, 15.993]]}, "run_times": ["r²SCAN relaxation of a bulk crystal, in our DFT code (5 atoms): 72 s on 16 vCPUs (Intel Xeon).", "r²SCAN relaxation of the bulk crystals on their common plane lattice, in our DFT code (5 atoms): 45 s on 16 vCPUs (Intel Xeon).", "search for the stack's forms with the learned potentials PET-MAD-XS and PET-MAD, 7 runs (105 atoms): 1,553 to 4,371 s each on 16 vCPUs (AMD EPYC, Intel Xeon).", "r²SCAN relaxation of the stack, in our DFT code, 12 runs (105 atoms): 167 to 602 s each on 16 vCPUs (AMD EPYC 9755, Intel Xeon).", "r²SCAN single point, in our DFT code, 5 runs (46 to 105 atoms): 883 to 1,769 s each on 16 vCPUs (AMD EPYC, AMD EPYC 9755, Intel Xeon).", "search for the weakest cut with the learned potentials PET-MAD-XS and PET-MAD, 2 runs (105 atoms): 194 to 473 s each on 16 vCPUs (AMD EPYC).", "r²SCAN relaxation of one of the parted halves, in our DFT code, 12 runs (46 to 59 atoms): 54 to 297 s each on 16 vCPUs (AMD EPYC, AMD EPYC 9755, Intel Xeon).", "PBEsol relaxation of a bulk crystal, in our DFT code (5 atoms): 24 s on 16 vCPUs (AMD EPYC 9R45).", "PBEsol single point, in our DFT code, 3 runs (46 to 105 atoms): 402 to 2,032 s each on 16 vCPUs (Intel Xeon).", "RPBE relaxation of a bulk crystal, in our DFT code (5 atoms): 27 s on 16 vCPUs (AMD EPYC 9755).", "RPBE single point, in our DFT code, 3 runs (46 to 105 atoms): 233 to 913 s each on 16 vCPUs (AMD EPYC, AMD EPYC 9755, Intel Xeon).", "r²SCAN transmission in our DFT code, 3 runs (205 atoms): 93 to 103 s each on one H100.", "PBEsol transmission in our DFT code (205 atoms): 65 s on one H100.", "LAK transmission in our DFT code (205 atoms): 106 s on one H100."]}